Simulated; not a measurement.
{"formula": "Bi2Sn2O7", "space_group": "Fd-3m", "property": "surface energy and band edges", "of": {"face": "(1 0 0)", "terminations": ["O (out of 5 O), with O at 0.47 Å, BiSn2 (out of Bi2Sn2) at 1.33 Å and O at 2.19 Å beneath it as cut", "Bi (out of Bi2Sn2), with 4 O (out of 5 O) at 1.33 Å and O at 1.80 Å beneath it as cut"]}, "method": {"name": "r²SCAN on a slab", "program": "dft"}, "notes": ["The cut isn't flat, but goes round some atoms.", "The cut breaks 17.7 Bi–O (2.30 to 2.60 Å) and 7.1 Sn–O (2.07 Å) bonds per nm², for the two new faces together.", "The slab's two sides differ, so its energy and stress are their means, and any pair of numbers is in the order of the terminations.", "The slab is bare and stoichiometric. A learned potential (PET-OMat) chose its cut.", "The values leave out spin–orbit coupling.", "The remaining notes are on the crystal's structure and ground state.", "A real form can lie above another if it is made at high pressure or temperature. DFT can also misrank two forms, as r²SCAN puts rutile above anatase, and hcp Co above bcc.", "With spin–orbit coupling a gap in r²SCAN is usually too narrow, so it needn't be nearer the real one than the gap without."], "caution": "Some of these results are doubtful; see the notes after them.", "structure": {"origin_choice": 2, "cell": {"a": 10.625}, "sites": [["Bi", "16c", 0, 0, 0], ["Sn", "16d", 0.5, 0.5, 0.5], ["O", "8a", 0.125, 0.125, 0.125], ["O", "48f", 0.4191, 0.125, 0.125]], "relaxed_in": "r²SCAN", "starting_structure": "a calculated one from the Materials Project", "slab": {"atoms": 66, "thickness_A": 15.9, "surface_cell": {"a": 7.51, "b": 7.51, "gamma": 90.0}}}, "values": {"mean_surface_energy_J_per_m2": null, "ionisation_energy_eV": null, "electron_affinity_eV": null}, "ground_state": {"method": "r²SCAN", "program": "dft", "energy_above_hull_meV_per_atom": 22, "magnetic_order": "none"}, "notes_on_the_results": {"notes": ["As cut, the slab has an electric field inside, from a polar cut or from charge that passes between its sides, and it wasn't relaxed. Another termination of this face needn't have one. Such a field tilts a slab's levels, and makes its energy depend on its thickness. So its figures are unreliable, and none is given as a value.", "The remaining notes are on the crystal's structure and ground state.", "The crystal lies 22 meV per atom above another structure of this formula, one from OQMD in space group Cc.", "Without spin–orbit coupling, a wide gap in r²SCAN of an oxide of Bi is typically within about 10% of the measured edge of absorption."], "on_the_method": {"known_error": "None applies, since it gives no value."}}, "run_times": {"this_property": ["The learned potential PET-OMat, first guess at the structure, which DFT may not use (22 atoms): 9 s on 4 vCPUs (Intel Xeon).", "The learned potential PET-OMat, screening and relaxations of candidate slabs, 5 runs: from 79 s to 5.2 min (both of those: at most 128 atoms, 1 face) on 16 vCPUs, summing to 18 min.", "r²SCAN relaxation in a fixed cell, 4 runs (cell with vacuum): from 2.7 min (44 atoms, 9 k-points, 7 steps) to 35 min (110 atoms, 6 k-points, 12 steps) on 16 vCPUs (AMD EPYC), summing to 57 min.", "r²SCAN single point, 12 runs: from 31 s (66 atoms, 9 k-points, cell with vacuum) to 42 min (176 atoms, 9 k-points, cell with vacuum) on 16 vCPUs, summing to 88 min.", "r²SCAN single point, 6 runs: from 7 s (22 atoms, 36 k-points) to 82 s (44 atoms, 9 k-points, cell with vacuum) on 4 vCPUs (AMD EPYC), summing to 3.4 min.", "r²SCAN single point, 2 runs (176 atoms, 32 k-points, cell with vacuum): 77 min to 1.8 h each on 32 vCPUs (AMD EPYC).", "r²SCAN single point with band energies, 2 runs (cell with vacuum): 3.2 min (66 atoms, 9 k-points, bands at 16 k-points) and 12 min (110 atoms, 6 k-points, bands at 14 k-points) on 16 vCPUs (AMD EPYC).", "r²SCAN single point with band energies, 2 runs (22 atoms, bands at 1 k-point): 4 s (16 k-points) and 5 s (3×3×3 k-mesh) on 4 vCPUs (AMD EPYC).", "HSE06 single point with band energies (22 atoms, 16 k-points, bands at 2 k-points): 18 s on 16 vCPUs (AMD EPYC).", "HSE06 single point (44 atoms, 4 k-points, cell with vacuum): 5.8 min on 16 vCPUs (AMD EPYC).", "Together these used 147 vCPU-hours.", "These runs were for 6 cuts of its faces together."]}}